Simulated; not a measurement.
{"formula": "Lu2Cu2O5", "space_group": "Pna2_1", "property": "vacancy", "of": {"defect": "O vacancy", "site": ["O", "4a", 0.1248, 0.3255, 0.1645], "charge": 0}, "method": {"name": "r²SCAN supercell, relaxed in a fixed cell", "program": "dft", "known_error": "In 25 pure metals the vacancy's energy was 0.3 eV from the measured one on average and up to 1.1 eV off, and O's in twelve oxides 0.8 eV and up to 1.9; no alloy or metallic compound was checked, and of magnetic compounds only two oxides, whose O vacancies were 0.3 and 0.9 eV too high."}, "notes": ["It is in an antiferromagnetic supercell of 108 atoms that repeats every 10.2 Å.", "In the compound the chemical potential of O is at most its element's, and wherever it is lower, the vacancy costs less by as much.", "Only the neutral defect was calculated, though in a crystal with a gap a charged one may cost less.", "An element's sites are numbered in the order in which the structure lists them.", "The remaining notes are on the crystal's structure and ground state.", "r²SCAN can choose the wrong magnetic order, or give one to a crystal that really has none."], "caution": "The crystal's structure or ground state is in some doubt; see the notes after the results.", "values": {"formation_energy_with_its_atom_put_in_its_element_eV": 3.31, "the_same_with_no_atom_moved_eV": 3.83, "element_as": "O₂ molecules", "change_of_net_moment_muB": 2.0}, "structure": {"cell": {"a": 10.689, "b": 3.404, "c": 12.34}, "sites": [["Lu", "4a", 0.0423, 0.2174, 0], ["Lu", "4a", 0.208, 0.2168, 0.3288], ["Cu", "4a", 0.0112, 0.3436, 0.7173], ["Cu", "4a", 0.2382, 0.1516, 0.612], ["O", "4a", 0.0712, 0.2806, 0.5665], ["O", "4a", 0.076, 0.724, 0.3572], ["O", "4a", 0.1248, 0.3255, 0.1645], ["O", "4a", 0.1782, 0.2139, 0.7633], ["O", "4a", 0.1743, 0.7193, 0.9723]], "relaxed_in": "r²SCAN", "starting_structure": "a measured one from the Crystallography Open Database"}, "ground_state": {"method": "r²SCAN", "program": "dft", "energy_above_hull_meV_per_atom": 33, "magnetic_order": "antiferromagnetic"}, "notes_on_the_results": {"notes": ["Of the sites that DFT relaxed, the cheapest is O3.", "Relaxing moves the nearest atoms: 2 Cu by 0.07 Å inwards; 2 Lu by 0.08 Å outwards.", "The crystal's gap in r²SCAN is 1.47 eV, and the vacancy leaves 2.0 electrons in it, about 1.1 eV above the valence band. Further filled levels lie up to about 0.2 eV above the valence band.", "A learned potential (PET-OMat) gave DFT its first guesses, and found no other low minimum by pushing the atoms around this vacancy. Also relaxed: O1, 0.03 eV higher (its largest move is O's 0.30 Å and its highest filled level lies about 0.7 eV above the valence band); O4, 0.05 eV higher (its largest move is O's 0.31 Å and its highest filled level lies about 0.6 eV above the valence band). Further sites were relaxed only with that potential, which puts O5 and O2 higher, though it can misrank them.", "The remaining notes are on the crystal's structure and ground state.", "Without a U, the gap in r²SCAN of a compound with moments on an open d shell can be several times too narrow."]}, "run_times": {"this_property": ["The learned potential PET-OMat, relaxations of a supercell with a vacancy (107 atoms, 5 defect positions): 54 s on 16 vCPUs (Intel Xeon).", "r²SCAN relaxation in a fixed cell, 5 runs (4 k-points, spin-polarised): from 66 s (107 atoms, 6 steps) to 3.7 min (107 atoms, 7 steps) on 16 vCPUs, summing to 12 min.", "r²SCAN single point, 7 runs (spin-polarised): from 37 s (36 atoms, 81 k-points) to 13 min (107 atoms, 3×3×3 k-mesh) on 16 vCPUs, summing to 36 min.", "r²SCAN single point (36 atoms, 12 k-points, spin-polarised): 70 s on 4 vCPUs (Intel Xeon).", "Together these used 13 vCPU-hours.", "Its runs, timed or not, include those on the perfect crystal, but not any shared ones behind its element's energy."]}}